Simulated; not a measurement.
{"formula": "La4InSi", "space_group": "P2_1/m", "property": "magnetic ground state among collinear orders", "method": {"name": "r²SCAN", "program": "dft", "known_error": "On metals with no moment on V to Ni or in an f shell in our tests, it told rightly whether a magnet has a net moment or is an antiferromagnet in 4 of 7, gave moments to 7 of 18 that have no magnetic order, and made weak magnets' moments several times too large. Its competing phases and elements may have used any of our builds. Put on one zero, their energies agreed within 0.13 meV per atom in nine of ten, but about one magnetic run in fifty ended in another state."}, "notes": ["The moments are spins alone, and a site's is that within a sphere whose radius is about 0.4 of its atom's shortest bond.", "A label such as La2 counts that element's sites, in the structure's order.", "The polarisation is averaged over about 0.1 eV."], "caution": "Some of these results are doubtful; see the notes after them.", "values": {"magnetic_order": "ferromagnetic", "kind_of_order_is_decided_in_this_method": true, "net_moment_μB_per_formula_unit": 0.43, "magnetisation_T": 0.026, "site_moments_μB": {"La2": 0.03, "La3": 0.1}, "spin_polarisation_at_fermi_level_percent": 12, "list_of_orders": [{"order": "parallel spins", "energy_meV_per_magnetic_atom": 0}, {"order": "no moments", "energy_meV_per_magnetic_atom": 20}]}, "structure": {"cell": {"a": 5.981, "b": 7.086, "c": 9.105, "beta": 100.51}, "sites": [["La", "2e", 0.1615, 0.25, 0.0455], ["La", "2e", 0.8008, 0.25, 0.6284], ["La", "4f", 0.3378, 0.5205, 0.7458], ["In", "2e", 0.227, 0.25, 0.4174], ["Si", "2e", 0.6564, 0.25, 0.9509]], "relaxed_in": "r²SCAN", "starting_structure": "a calculated one from the Alexandria database"}, "ground_state": {"method": "r²SCAN", "program": "dft", "energy_above_hull_meV_per_atom": 35}, "notes_on_the_results": {"notes": ["By their coarse meshes of k-points, the list's energies can be several meV off.", "DFT often gives a metal weak moments that the real one lacks, so this one's may not be real.", "This is the lowest state found from seven collinear starts. The list's distances and energies, per magnetic atom, are from rougher runs with fewer k-points, on the structure relaxed from parallel spins. With the two compared states relaxed and with the full k-points, the best other state lies 17.4 meV per magnetic atom higher. The atoms that count as magnetic here are half of the La."]}}